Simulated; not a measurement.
{"formula": "RbLiYI5", "space_group": "C2/c", "property": "relaxed structure and formation energy", "method": {"name": "r²SCAN+rVV10", "program": "our DFT code"}, "notes": ["The values with spin–orbit coupling rest on a further run, with no atom moved. All the others leave it out. In our tests on six compounds, our DFT code and VASP differed by 0.01 eV per atom on average in the coupling's effect on the formation energy.", "The hull is built from a list of measured and predicted phases of these elements, in the same method. Most of those were relaxed by a learned potential and then loosely by DFT, which in a few left the potential's cell as it was.", "In our tests the cohesive energies of 22 transition metals missed by 0.4 eV per atom on average, and a compound carries its elements' errors in proportion.", "A label such as I1 counts that element's sites, in the structure's order.", "The formation energy is relative to bcc Rb, bcc Li, hcp Y (ferromagnetic in r²SCAN+rVV10, unlike the real metal; the moments lower that metal by about 40 meV per Y atom) and solid I₂.", "Our list of phases has no other structure of this formula, so none was compared.", "The gap of a halide in r²SCAN+rVV10 is typically 25 to 35% too narrow, by our tests.", "With spin–orbit coupling a gap in r²SCAN+rVV10 is usually too narrow, so it needn't be nearer the real one than the gap without."], "structure": {"cell": {"a": 9.769, "b": 13.352, "c": 11.028, "beta": 110.32}, "sites": [["Rb", "4e", 0, 0.3668, 0.25], ["Li", "4e", 0, 0.6859, 0.25], ["Y", "4a", 0, 0, 0], ["I", "4e", 0, 0.092, 0.25], ["I", "8f", 0.1243, 0.199, 0.6148], ["I", "8f", 0.193, 0.4241, 0.9553]], "relaxed_in": "r²SCAN+rVV10", "before_relaxation": {"source": "a calculated one from the Alexandria database", "space_group": "C2/c", "cell": {"a": 10.161, "b": 13.8, "c": 11.48, "beta": 113.18}, "sites": [["Rb", "4e", 0, 0.3504, 0.25], ["Li", "4e", 0, 0.6922, 0.25], ["Y", "4a", 0, 0, 0], ["I", "4e", 0, 0.0784, 0.25], ["I", "8f", 0.1104, 0.1993, 0.6065], ["I", "8f", 0.194, 0.4327, 0.9322]]}}, "values": {"formation_energy_eV_per_atom": -1.556, "energy_above_hull_meV_per_atom": 38, "cohesive_energy_eV_per_atom": 3.31, "band_gap_eV": 3.37, "gap_is_direct": true, "least_direct_gap_eV": 3.37, "density_g_per_cm3": 4.02, "volume_Å3_per_atom": 42.16, "magnetic_order": "none", "formation_energy_with_spin_orbit_eV_per_atom": -1.539, "band_gap_with_spin_orbit_eV": 3.09, "least_direct_gap_with_spin_orbit_eV": 3.09, "dimensions_of_bonding": 3, "is_polar": false, "nearest_neighbours_Å": {"Li–I": 2.71, "Y–I": 3.01, "Rb–I": 3.56}, "neighbours": {"Rb": "9 I (5 at 3.56 to 3.68 and 4 at 4.35 to 4.39 Å) and 1 Li at 4.26 Å", "Li": "4 I (2 at 2.71 and 2 at 2.81 Å) [LiI₄ tetrahedron, angles 99 to 117°]", "Y": "6 I (2 at 3.01, 2 at 3.02 and 2 at 3.04 Å) [YI₆ octahedron, angles 84 to 96°]", "I1": "2 Y at 3.02 Å (132° apart) and 1 Rb at 3.67 Å", "I2": "1 Li at 2.71 Å, 1 Y at 3.01 Å and 2 Rb at 3.56 and 4.39 Å", "I3": "1 Li at 2.81 Å, 1 Y at 3.04 Å and 2 Rb at 3.68 and 4.35 Å"}, "lowest_mixture_of_other_formulas": [{"formula": "Rb2LiYI6", "space_group": "P2_1/c", "share_of_atoms": 0.625, "formation_energy_eV_per_atom": -1.628, "structure_is_from": "Alexandria"}, {"formula": "YI3", "space_group": "R-3", "share_of_atoms": 0.25, "formation_energy_eV_per_atom": -1.624, "structure_is_from": "the Materials Project"}, {"formula": "LiI", "space_group": "Fm-3m", "share_of_atoms": 0.125, "formation_energy_eV_per_atom": -1.365, "structure_is_from": "the Materials Project"}], "energy_above_that_mixture_meV_per_atom": 38}, "notes_on_the_results": {"notes": ["DFT reaches this structure both by itself and after a learned potential has taken the relaxation's first steps. No distortion of lower symmetry was looked for, except any that an order of spins or orbitals brings, so the crystal may be unstable against one.", "Through its 4 I, Li shares corners with 4 Y. Through its 6 I, Y shares corners with 4 Li and 2 Y (Y–I–Y 132°). That count leaves out Rb.", "No moments survive from a start with parallel spins.", "The band gap is direct, at Γ."], "on_the_method": {"known_error": "On compounds with a large volume per atom in our tests, it missed measured formation enthalpies by 0.06 eV per atom and volumes by 1.7% on average. Its competing phases and elements may have used any of our builds. Put on one zero, their energies agreed within 0.13 meV per atom in nine of ten, but about one magnetic run in fifty ended in another state."}}, "run_times": {"relaxation_and_ground_state": ["The learned potential PET-MAD, first guess at the structure, which DFT may not use (16 atoms): 15 s on 4 vCPUs (AMD EPYC).", "Our DFT code, r²SCAN+rVV10 single point, 2 runs (16 atoms, 16 k-points, spin-polarised): 13 s each on 16 vCPUs (Intel Xeon).", "Our DFT code, r²SCAN+rVV10 single point (16 atoms, 12 k-points): 14 s on 4 vCPUs (Intel Xeon).", "Our DFT code, r²SCAN+rVV10 relaxation, 4 runs (16 atoms): from 10 s (12 k-points, 5 steps) to 23 s (63 k-points, 2 steps) on 16 vCPUs (Intel Xeon), summing to 60 s.", "Our DFT code, r²SCAN+rVV10 single point with band energies, 2 runs (16 atoms, 18 k-points): 16 s (bands at 19 k-points) and 25 s (bands at 52 k-points) on 16 vCPUs (Intel Xeon).", "Our DFT code, r²SCAN+rVV10+SOC single point with band energies, 2 runs (16 atoms, 12 k-points): 15 s (with a search for the band edges over many further k-points) and 22 s (bands at 9 k-points) on 16 vCPUs.", "Together these used 46 vCPU-minutes."]}}